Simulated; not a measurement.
{"formula": "TiAs2O7", "space_group": "C2/c", "property": "point defect", "of": {"defect": "F on O's site", "site": ["O", "8f", 0.1059, 0.1817, 0.13]}, "method": {"name": "r²SCAN supercell at one k-point, searched from several starting structures in PBEsol, corrected for its size, and set against HSE06's band edges", "program": "VASP 6.6.1, with our DFT code for the band edges and the permittivity, and pydefect 0.10.1 for the correction", "known_error": "Twenty donors' levels were 0.15 eV from measured ones on average, but the seven deeper than 0.1 eV were 0.4 off and the worst 1.4; formation energies were 0.5 eV off for Schottky and Frenkel pairs, nearly all in halides, and a like calculation of neutral oxygen vacancies was 0.8 eV off."}, "notes": ["Only the nearest neighbours are listed, so longer bonds may be left out. In such a compound of Ti, HSE06's gap may be too wide as well as too narrow, and the levels' depths err with it. The edges' error also passes into the formation energies of charged states, and of those with a shallow or localised carrier.", "The remaining notes are on the crystal's structure and ground state.", "In a wide-gap oxide of Ti, V, Nb, Ta, Mo or W, the gap in r²SCAN is typically 0 to 15% below the measured edge of absorption, by our tests."], "caution": "Some of these results are doubtful; see the notes after them.", "values": {"host_band_gap_eV": 4.58, "stable_charges": [1, -1], "transition_levels": [{"charges": "+1/-1", "above_valence_band_eV": 3.31, "below_conduction_band_eV": 1.27}], "formation_energy_with_fermi_level_at_valence_band_top_eV": {"+1": -2.05, "-1": 4.57}, "formation_energy_with_fermi_level_in_mid_gap_eV": 0.24, "growth_for_these_energies": {"favours_the_defect": "most", "chemical_potentials_from_elements_at_0_K_eV": {"F": -2.55, "O": -1.1}, "in_equilibrium_with": ["solid AsOF from Alexandria", "solid Ti(AsO₄)F (structure by analogy)"]}}, "structure": {"cell": {"a": 6.903, "b": 7.973, "c": 9.459, "beta": 103.96}, "sites": [["Ti", "4a", 0, 0, 0], ["As", "8f", 0.1945, 0.3664, 0.1988], ["O", "4e", 0, 0.4716, 0.25], ["O", "8f", 0.1059, 0.1817, 0.13], ["O", "8f", 0.1296, 0.1607, 0.6466], ["O", "8f", 0.2408, 0.0086, 0.9228]], "relaxed_in": "r²SCAN", "starting_structure": "a measured one from the Crystallography Open Database"}, "ground_state": {"method": "r²SCAN", "program": "our DFT code", "energy_above_hull_meV_per_atom": 0, "magnetic_order": "none"}, "notes_on_the_results": {"notes": ["Charges from +1 to −1 were calculated, in a supercell of 80 atoms whose images lie 10.3 Å apart. There, at one mean-value k-point, away from Γ, VASP relaxed 13 defect structures with PBEsol, and then, with r²SCAN, the best at each charge that the defect held. A relaxation stops, often at its first step in the second functional, once it is predicted to gain under 4 meV more in the first or 8 meV in the second, and that gain is counted. One that runs out of steps may have up to 50 meV left. The size correction (after Kumagai and Oba) uses a static permittivity of 14 to 21 by axis. Of three sites it is on the one that is lowest at a charge of +1, by 0.05 and 0.06 eV in PBEsol. Its other charges were started only there, and on another site its levels may differ. Of the four sites that O has, only three were calculated.", "Aligned by the mean electrostatic potential, HSE06's valence-band top lies 0.79 eV below r²SCAN's, and its conduction-band bottom 0.54 eV above r²SCAN's, whose gap is 3.26 eV with the supercell's settings. Unless it is said below, a deep level stays put while those edges move, so its depth changes by that edge's shift.", "The level (+1/−1) takes more than one electron at once (negative U), and there the charge 0 lies 0.46 eV higher with its electron self-trapped (and its self-interaction taken out).", "At a charge of +1, it has 1 As at 1.76 Å and 1 Ti at 2.30 Å, where O had 1 As at 1.67 Å and 1 Ti at 1.93 Å. At a charge of −1, it has 1 Ti at 1.87 Å, where O had 1 As at 1.67 Å and 1 Ti at 1.93 Å (of which 1 As is now 2.38 Å away), and lies 0.8 Å off the site.", "The following capture's numbers are only for information, and aren't settled, since one of its two states is never stable. At a charge of 0 the defect can capture a hole from the valence-band top, which frees 3.77 eV. The atoms then move, by 2.6 amu^½ Å in mass-weighted distance, and give 0.92 eV to phonons, so the emission peaks at 2.85 eV. Of that relaxation, 0.35 eV is the correction for the cell's size, mostly for the ions' polarisation beyond it. The motion and its forces are only those within the cell. By the forces that set off that motion, the phonons' mean energy is 84 meV, and so the Huang–Rhys factor is 11. That makes the band 0.65 eV wide at half its height in the cold, and 0.68 eV at 300 K. The two states' parabolas cross 2.2 eV up, which is the classical barrier to capture without light. Any error in HSE06's gap passes into these energies. This capture is at the level (+1/0), 3.77 eV above the valence-band top and 0.81 eV below the conduction-band bottom. That isn't among the levels above, since the state at a charge of 0 misses being stable by 0.46 eV where it comes nearest. In that state the electron traps itself. 85% of its orbital is on one Ti. The Ti's 5 bonds to O, of 1.81 to 1.95 Å, lengthen by between 0.03 and 0.14 Å, and its bond to F, of 2.30 Å, shortens by 0.11 Å.", "With the Fermi level at the valence-band top, the formation energy is 1.72 eV at a charge of 0. By these runs that charge is never stable.", "F₂ and O₂ are taken as no richer than at 1000 K and 1 bar, and all else is at 0 K. With the Fermi level less than 2.05 eV above the valence-band top, or less than 0.01 eV below the conduction-band bottom, its energy is below zero, so it would form until it had pushed the Fermi level back.", "Another form of this crystal is 5 meV per atom lower, so this one may be unstable to a distortion that this supercell can't hold."]}, "run_times": {"this_property": ["Our DFT code, r²SCAN single point (20 atoms, 45 k-points): 10 s on 4 vCPUs (AMD EPYC).", "Our DFT code, HSE06 single point with band energies (20 atoms, 30 k-points, bands at 3 k-points): 74 s on 16 vCPUs (AMD EPYC).", "Our DFT code, r²SCAN single point with band energies (20 atoms, 75 k-points, bands at 4 k-points): 29 s on 4 vCPUs (AMD EPYC).", "Our DFT code, r²SCAN DFPT Γ-point phonons, permittivity and Born charges with their ground state (20 atoms, 45 k-points, further k-points of its own for the field's response): 58 s on 16 vCPUs (AMD EPYC).", "pydefect, finite-size charge corrections, 15 runs: 2 to 5 s each on 4 vCPUs (AMD EPYC), summing to 44 s.", "Its runs, timed or not, include those on the perfect crystal, and any on an element, but not those behind its hull of competing phases."]}}